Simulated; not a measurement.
{"formula": "CdGeAsP", "space_group": "I2_12_12_1", "property": "refractive index and optical absorption", "method": {"name": "r²SCAN by independent particles, moved to HSE06's gap, without excitons, local fields, phonons or spin–orbit coupling", "program": "dft", "known_error": "In our tests on 54 crystals with direct gaps over 1.2 eV, it missed the refractive index measured below the gap by 3% on average, while Abbe numbers were about a quarter too high, and absorption near the edge was often only half the measured."}, "notes": ["The onsets share the error of HSE06's gap. In our tests on 150 semiconductors to which it gave 1 to 4 eV, HSE06 missed the measured gap by 0.3 eV on average, and was up to about 1 eV too narrow in ionic ones."], "caution": "Some of these results are doubtful; see the notes after them.", "structure": {"cell": {"a": 5.822, "b": 5.905, "c": 11.08}, "sites": [["Cd", "4c", 0, 0.25, 0.1162], ["Ge", "4c", 0, 0.25, 0.622], ["As", "4a", 0.2748, 0, 0.25], ["P", "4b", 0.25, 0.5369, 0]], "relaxed_in": "r²SCAN", "starting_structure": "a calculated one from the Materials Project"}, "values": {"refractive_index_at_long_wavelengths": 3.37, "electronic_permittivity": 11.4, "refractive_index_at_589_nm": 4.24, "refractive_index_at_589_nm_by_polarisation": {"along a": 4.2, "along b": 4.17, "along c": 4.37}, "birefringence_at_long_wavelengths": 0.044, "birefringence_at_589_nm": 0.2, "abbe_number": null, "onset_of_direct_absorption_at_1_per_μm_eV": 1.25, "onset_above_band_gap_eV": 0.19, "onset_of_direct_absorption_at_10_per_μm_eV": 2.17, "direct_absorption_at_589_nm_per_μm": 8.0, "efficiency_of_an_ideal_solar_cell_0.5_μm_thick_by_direct_absorption_percent": 27.5}, "ground_state": {"method": "r²SCAN", "program": "dft", "energy_above_hull_meV_per_atom": 6, "magnetic_order": "none"}, "notes_on_the_results": {"notes": ["Every transition is moved up by 0.38 eV, which makes the least direct gap 1.06 eV, as in HSE06. That is also its band gap.", "The transition across r²SCAN's least direct gap, at Γ, is allowed: its Kane energy 2|p|²/m is 4.5 eV, as a mean over polarisations (0.00 along a, 0.00 along b and 13 along c).", "Some polarisation reaches 1 per μm at 1.10 eV, and at 1.34 eV all of them do, a spread of 0.25 eV. By axis, it is first reached at 1.26 eV along a, 1.34 eV along b and 1.10 eV along c.", "Up to 8 eV, the mean ε₂, smoothed, has peaks of 14 at 2.6 eV and 15 at 4.2 eV.", "Light of 589 nm lies above the direct gap, so the index there is the real part of a complex one, which we haven't tested and which can change fast with the wavelength. The mean index rises by 0.2351 from 656 to 486 nm, for an Abbe number of 13.8, which doesn't count, since the crystal absorbs at or near those wavelengths.", "Sunlight (AM1.5G) offers 45.4 mA/cm² above the band gap of 1.06 eV, of which a film 500 nm thick on a mirror, with no reflection at its front, absorbs 39.3. With only the radiative loss of a perfect absorber with that gap, a film's efficiency would be 27.5%.", "The remaining notes are on the crystal's structure and ground state.", "At its size, the gap in r²SCAN is typically 20 to 40% too narrow, by our tests, and can be under half the real one."]}, "run_times": {"this_property": ["HSE06 single point with band energies (8 atoms, 75 k-points, bands at 3 k-points): 57 s on 16 vCPUs (AMD EPYC).", "r²SCAN single point with independent-particle optics, 2 runs (8 atoms, 180 k-points): 18 s (1 k-point for the optics, 13 empty bands) and 3.0 min (36 empty bands) on 4 vCPUs (AMD EPYC).", "Together these used 28 vCPU-minutes."]}}